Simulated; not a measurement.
{"formula": "Ti4NiInN2", "space_group": "P-6m2", "property": "Bader charges", "method": {"name": "r²SCAN, with Bader's analysis of the density", "program": "our DFT code", "known_error": "In our tests on over 100 crystals, our DFT code's and VASP's mean charges of an element differed by 0.01 e in the median, and by about 0.3 e at most, in perchlorates, where our DFT code's match a calculation with all the electrons."}, "notes": ["Sites are numbered by element in the order of the structure's list, and are given only where an element's atoms differ by 0.05 e or more.", "A Bader charge is not an oxidation state: in a salt it's usually smaller, and in an alloy it also counts how the atoms share the space.", "Our own script averages the atoms' charges, and gives any maximum of the density on a bond between two like atoms of a non-metal or metalloid to those atoms.", "Electrons between the atoms, as in an electride, count as an atom's unless the density has a maximum there."], "caution": "The crystal's structure or ground state is in some doubt; see the notes after the results.", "structure": {"cell": {"a": 3.007, "c": 13.317}, "sites": [["Ti", "2g", 0, 0, 0.3192], ["Ti", "2h", "1/3", "2/3", 0.1452], ["Ni", "1a", 0, 0, 0], ["In", "1d", "1/3", "2/3", 0.5], ["N", "2i", "2/3", "1/3", 0.2339]], "relaxed_in": "r²SCAN", "starting_structure": "a calculated one from the Open Quantum Materials Database"}, "values": {"mean_charges_e": {"Ti": 1.46, "Ni": -1.19, "In": -0.85, "N": -1.89}, "charges_of_unlike_sites_e": {"Ti1": 1.39, "Ti2": 1.52}, "mean_basin_volumes_Å3": {"Ti": 9.8, "Ni": 18.5, "In": 23.7, "N": 11.4}}, "ground_state": {"method": "r²SCAN", "program": "our DFT code", "energy_above_hull_meV_per_atom": 98, "magnetic_order": "ferromagnetic", "kind_of_order_is_decided_in_this_method": false}, "notes_on_the_results": {"notes": ["The remaining notes are on the crystal's structure and ground state.", "The magnetic order is undecided, since the lowest states are too close to rank with confidence. DFT often gives a metal weak moments that the real one lacks, so this one's may not be real."]}, "run_times": {"this_property": ["Our DFT code, r²SCAN single point with Bader charges (8 atoms, 1,024 k-points, spin-polarised): 2.8 min on 4 vCPUs (Intel Xeon)."]}}